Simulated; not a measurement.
{"formula": "K(HF)2(AsF6)", "space_group": "C2/m", "property": "Bader charges", "method": {"name": "r²SCAN, with Bader's analysis of the density", "program": "our DFT code", "known_error": "In our tests on over 100 crystals, our DFT code's and VASP's mean charges of an element differed by 0.01 e in the median, and by about 0.3 e at most, in perchlorates, where our DFT code's match a calculation with all the electrons."}, "notes": ["Sites are numbered by element in the order of the structure's list, and are given only where an element's atoms differ by 0.05 e or more.", "A Bader charge is not an oxidation state: in a salt it's usually smaller, and in an alloy it also counts how the atoms share the space.", "Our own script averages the atoms' charges, and gives any maximum of the density on a bond between two like atoms of a non-metal or metalloid to those atoms.", "The remaining notes are on the crystal's structure and ground state.", "The gap of a halide in r²SCAN is typically 25 to 35% too narrow, by our tests."], "structure": {"cell": {"a": 8.452, "b": 5.325, "c": 7.423, "beta": 100.46}, "sites": [["K", "2a", 0, 0, 0], ["As", "2c", 0, 0, 0.5], ["H", "4i", 0.2975, 0, 0.7681], ["F", "4i", 0.2103, 0, 0.5473], ["F", "4i", 0.315, 0, 0.8978], ["F", "8j", 0.0012, 0.2278, 0.333]], "relaxed_in": "r²SCAN", "starting_structure": "a calculated one from the Alexandria database"}, "values": {"mean_charges_e": {"K": 0.93, "As": 3.26, "H": 0.75, "F": -0.71}, "charges_of_unlike_sites_e": {"F1": -0.69, "F2": -0.77, "F3": -0.7}, "mean_basin_volumes_Å3": {"K": 20.6, "As": 5.0, "H": 1.1, "F": 15.8}}, "ground_state": {"method": "r²SCAN", "program": "our DFT code", "energy_above_hull_meV_per_atom": 31, "magnetic_order": "none"}, "notes_on_the_results": {"notes": ["The basins leave out 6% of the cell, where the density is under 0.001 electrons per bohr³.", "The remaining notes are on the crystal's structure and ground state.", "The crystal's relaxation began in space group P-1 with 12 atoms in the primitive cell, and ended within 0.03 Å of the higher symmetry of space group C2/m."]}, "run_times": {"this_property": ["Our DFT code, r²SCAN single point with Bader charges (12 atoms, 256 k-points): 8 s on 16 vCPUs (AMD EPYC)."]}}